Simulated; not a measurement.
{"formula": "Tl3Pr2AcS6", "space_group": "C2/m", "property": "Bader charges", "method": {"name": "r²SCAN+rVV10, with Bader's analysis of the density", "program": "our DFT code", "known_error": "In our tests on ten compounds of lanthanides with 4f in the core, our DFT code's charge on the lanthanide was 0.03 to 0.08 e higher than VASP's, and no other element's differed by more."}, "notes": ["A Bader charge is not an oxidation state: in a salt it's usually smaller, and in an alloy it also counts how the atoms share the space.", "Our own script averages the atoms' charges, and gives any maximum of the density on a bond between two like atoms of a non-metal or metalloid to those atoms.", "The values leave out spin–orbit coupling.", "The remaining notes are on the crystal's structure and ground state.", "Pr is calculated as trivalent, with its 4f electrons held in the core, so their moment and levels are left out. Its PAW file is pslibrary's, regenerated with an added f projector that was set by agreement with VASP.", "The gap in r²SCAN+rVV10 is typically 20 to 30% too narrow, by our tests.", "The ground state's values with spin–orbit coupling are our DFT code's without it, plus the changes that VASP finds in r²SCAN, since our DFT code can't add it with our PAW files that hold 4f electrons in the core."], "values": {"mean_charges_e": {"Tl": 0.6, "Pr": 1.95, "Ac": 2.05, "S": -1.29}, "mean_basin_volumes_Å3": {"Tl": 31.3, "Pr": 20.1, "Ac": 24.6, "S": 31.6}}, "structure": {"cell": {"a": 7.38, "b": 12.773, "c": 7.784, "beta": 108.39}, "sites": [["Tl", "2a", 0, 0, 0], ["Tl", "4g", 0, 0.3337, 0], ["Pr", "4h", 0, 0.1666, 0.5], ["Ac", "2d", 0, 0.5, 0.5], ["S", "4i", 0.2263, 0, 0.7091], ["S", "8j", 0.2423, 0.3282, 0.7119]], "relaxed_in": "r²SCAN+rVV10", "starting_structure": "a calculated one from the Alexandria database"}, "ground_state": {"method": "r²SCAN+rVV10", "program": "our DFT code", "energy_above_hull_meV_per_atom": 17, "magnetic_order_without_4f_moments": "none"}, "run_times": {"this_property": ["Our DFT code, r²SCAN+rVV10 single point with Bader charges (12 atoms, 5×5×5 k-mesh): 17 s on 16 vCPUs (Intel Xeon)."]}}